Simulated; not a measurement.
{"formula": "Rb2ZnU3S8", "space_group": "R3m", "property": "band gap", "method": {"name": "HSE06, without phonons or spin–orbit coupling", "program": "dft", "known_error": "We have no test on such magnets, and in our tests on four magnetic dioxides of actinides HSE06 missed the measured gap by 0.3 eV on average."}, "notes": ["Spin–orbit coupling, which is left out, splits a partly filled f shell, and may change this gap markedly.", "The remaining notes are on the crystal's structure and ground state.", "A partly filled 5f shell has several states in r²SCAN, and a calculation can end in one that is up to 0.1 eV per atom above the lowest, with another gap and another ranking of the magnetic orders.", "The ground state's moments on uranium are the spins alone, without the orbital moments that spin–orbit coupling brings. The real moments on uranium, and their order, may be quite different, or they may vanish.", "r²SCAN puts the filled 5f levels of uranium too high and the empty ones too low, so the real gap may be much wider than r²SCAN's.", "r²SCAN+rVV10 can choose the wrong magnetic order, or give one to a crystal that really has none."], "caution": "Some of these results are doubtful; see the notes after them.", "values": {"band_gap_eV": 2.28, "gap_type": "direct", "valence_top_at": "Γ", "conduction_bottom_at": "Γ", "least_direct_gap_eV": 2.28, "band_gap_with_spin_orbit_eV": null}, "structure": {"cell": {"a": 8.006, "c": 24.047}, "sites": [["Rb", "3a", 0, 0, 0], ["Rb", "3a", 0, 0, 0.3562], ["Zn", "3a", 0, 0, 0.5506], ["U", "9b", 0.168, 0.832, 0.8311], ["S", "3a", 0, 0, 0.2241], ["S", "3a", 0, 0, 0.7736], ["S", "9b", 0.1552, 0.8448, 0.1058], ["S", "9b", 0.1656, 0.8344, 0.5614]], "relaxed_in": "r²SCAN+rVV10", "starting_structure": "a calculated one from the Alexandria database"}, "ground_state": {"method": "r²SCAN+rVV10", "program": "dft", "energy_above_hull_meV_per_atom": 93, "band_gap_eV": 0.38, "band_gap_with_spin_orbit_eV": 0.27, "magnetic_order": "ferromagnetic", "kind_of_order_is_decided_in_this_method": false}, "notes_on_the_results": {"notes": ["Both edges belong to the majority spin.", "HSE06's state is the lower of two that were found with the d or f orbitals filled differently, by 2 meV per atom.", "HSE06 with spin–orbit coupling isn't set up here for magnets. The change that the coupling makes in r²SCAN+rVV10 would leave a gap of 2.17 eV, but what it does to this partly filled shell there needn't hold in HSE06.", "The remaining notes are on the crystal's structure and ground state.", "The magnetic order is undecided, since the lowest states are too close to rank with confidence."]}, "run_times": {"this_property": ["HSE06 single point with band energies, 2 runs (14 atoms, 16 k-points, bands at 3 k-points, spin-polarised): 14 to 24 min each on 16 vCPUs (Intel Xeon).", "PBEsol+U single point, 2 runs (14 atoms, 2×2×2 k-mesh, spin-polarised): 34 s to 3.4 min each on 4 vCPUs (Intel Xeon).", "PBEsol+U search for the lowest filling of the orbitals (14 atoms, 2×2×2 k-mesh, spin-polarised, light settings): 6.0 min on 4 vCPUs (Intel Xeon).", "Together these used 11 vCPU-hours."]}}